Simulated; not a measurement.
{"formula": "CeNi2Sn2", "space_group": "P4/nmm", "property": "relaxed structure and formation energy", "method": {"name": "r²SCAN", "program": "dft", "known_error": "On alloys and other crystals with few anions or none in our tests, it missed measured formation enthalpies by 0.05 eV per atom and volumes by 1.5% on average."}, "notes": ["A learned potential took the relaxation's first steps, and DFT finished it. No distortion of lower symmetry was looked for, except any that an order of spins or orbitals brings, so the crystal may be unstable against one.", "The values with spin–orbit coupling rest on a further run, with no atom moved and the spins started along c. All the others leave it out.", "The hull is built from a list of measured and predicted phases of these elements, in the same method. Most of those were relaxed by a learned potential and then loosely by DFT, which in a few left the potential's cell as it was.", "In our tests the cohesive energies of 22 transition metals missed by 0.4 eV per atom on average, and a compound carries its elements' errors in proportion.", "The states at the Fermi level are averaged over about 0.1 eV.", "A label such as Ni1 counts that element's sites, in the structure's order.", "The formation energy is relative to fcc Ce, ferromagnetic fcc Ni and grey Sn.", "r²SCAN leaves the 4f electron of trivalent Ce at the Fermi level, which can make an insulator a metal. A partly filled 4f shell has several states in r²SCAN, and a calculation can end in one that is up to 0.1 eV per atom above the lowest. r²SCAN puts grey tin, the reference for Sn, about 0.1 eV per atom too far below white tin, the metal (against the real difference in Mehl et al., arXiv:2010.07168). So a metal's formation energy can be about 0.1 eV too high for each Sn atom, as our fit to measured intermetallics also finds, with a wide scatter. That changes its energy above the hull only where elemental Sn is a competing phase.", "r²SCAN can give a metal moments that are too large, or that the real one lacks, and can choose the wrong order.", "The moment on Ce is the spin alone, without the orbital moment, which opposes the spin and is usually larger."], "caution": "Some of these results are doubtful; see the notes after them.", "values": {"formation_energy_eV_per_atom": -0.536, "energy_above_hull_meV_per_atom": 0, "cohesive_energy_eV_per_atom": 4.5, "band_gap_eV": 0.0, "states_at_fermi_level_per_eV_per_atom": 0.65, "unenhanced_sommerfeld_coefficient_mJ_per_K2_per_mol_of_atoms": 1.52, "density_g_per_cm3": 8.27, "volume_Å3_per_atom": 19.86, "magnetic_order": "antiferromagnetic", "kind_of_order_is_decided_in_this_method": true, "net_moment_μB_per_formula_unit": 0.0, "formation_energy_with_spin_orbit_eV_per_atom": -0.535, "band_gap_with_spin_orbit_eV": 0.0, "states_at_fermi_level_with_spin_orbit_per_eV_per_atom": 0.66, "dimensions_of_bonding": 3, "is_polar": false, "nearest_neighbours_Å": {"Ni–Sn": 2.5, "Ce–Ni": 3.27}, "neighbours": {"Ce": "8 Ni (4 at 3.27 and 4 at 3.42 Å) and 8 Sn (4 at 3.35 and 4 at 3.44 Å) [1 more Sn at 3.65 Å]", "Ni1": "4 Sn at 2.55 Å, 4 Ni at 3.14 Å and 4 Ce at 3.27 Å", "Ni2": "5 Sn (1 at 2.50 and 4 at 2.56 Å) and 4 Ce at 3.42 Å", "Sn1": "4 Ni at 2.56 Å, 4 Sn at 3.14 Å and 4 Ce at 3.44 Å [distorted cuboctahedron]", "Sn2": "5 Ni (1 at 2.50 and 4 at 2.55 Å) and 4 Ce at 3.35 Å [1 more Ce at 3.65 Å]"}, "lowest_mixture_of_other_formulas": [{"formula": "CeNiSn2", "space_group": "Cmcm", "share_of_atoms": 0.654, "formation_energy_eV_per_atom": -0.63, "structure_is_from": "the Materials Project"}, {"formula": "CeNi5Sn", "space_group": "P6_3/mmc", "share_of_atoms": 0.255, "formation_energy_eV_per_atom": -0.339, "structure_is_from": "the Materials Project"}, {"formula": "Ni3Sn2", "space_group": "Pnma", "share_of_atoms": 0.091, "formation_energy_eV_per_atom": -0.215, "structure_is_from": "the Materials Project"}], "energy_above_that_mixture_meV_per_atom": -18}, "measured": ["Measured: Sommerfeld coefficient 50 mJ/(K²·mol of atoms) (CaBe2Ge2 type, heat capacity).", "Measured: band gap 0 eV (CaBe2Ge2 type, a metal, no gap).", "Measured on CeNi2Sn2 (I4/mmm): volume 19.95 Å³/atom (diffraction)."], "structure": {"origin_choice": 2, "cell": {"a": 4.446, "c": 10.051}, "sites": [["Ce", "2c", 0.25, 0.25, 0.239], ["Ni", "2a", 0.75, 0.25, 0], ["Ni", "2c", 0.25, 0.25, 0.6267], ["Sn", "2b", 0.75, 0.25, 0.5], ["Sn", "2c", 0.25, 0.25, 0.8756]], "relaxed_in": "r²SCAN", "before_relaxation": {"source": "a calculated one from the Materials Project", "space_group": "P4/nmm", "origin_choice": 2, "cell": {"a": 4.438, "c": 10.1}, "sites": [["Ce", "2c", 0.25, 0.25, 0.2398], ["Ni", "2a", 0.75, 0.25, 0], ["Ni", "2c", 0.25, 0.25, 0.6281], ["Sn", "2b", 0.75, 0.25, 0.5], ["Sn", "2c", 0.25, 0.25, 0.8758]]}}, "notes_on_the_results": {"notes": ["Another structure of this formula, one from OQMD in space group P2_1/m, lies 4 meV per atom below the crystal, which counts as a tie, and has nearly the same volume.", "The relaxed crystal is itself among the listed phases, one from the Materials Project, and the Materials Project or the COD lists a sample in its space group."]}, "run_times": {"relaxation_and_ground_state": ["r²SCAN single point, 5 runs (10 atoms): from 31 s (75 k-points, spin-polarised) to 2.6 min (432 k-points, spin-polarised) on 4 vCPUs (AMD EPYC), summing to 7.3 min.", "r²SCAN single point, 5 runs (20 atoms, spin-polarised): from 63 s (128 k-points, light settings) to 1.9 min (216 k-points) on 16 vCPUs (AMD EPYC), summing to 6.9 min.", "r²SCAN relaxation (10 atoms, 196 k-points, spin-polarised, 6 steps): 70 s on 16 vCPUs (AMD EPYC).", "r²SCAN single point with band energies (20 atoms, 216 k-points, bands at 107 k-points, spin-polarised): 2.0 min on 16 vCPUs (AMD EPYC).", "r²SCAN single point with density of states (20 atoms, 75 k-points, 600-point k-mesh for the density of states, spin-polarised): 77 s on 16 vCPUs (AMD EPYC).", "r²SCAN+SOC single point with density of states (20 atoms, 75 k-points, 600-point k-mesh for the density of states): 21 min on 16 vCPUs (AMD EPYC).", "Together these used 9.2 vCPU-hours."]}}